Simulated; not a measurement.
{"formula": "Al4CO4", "space_group": "Cmc2_1", "property": "band gap's change with temperature", "method": {"name": "the non-adiabatic theory of Allen, Heine and Cardona, with r²SCAN's electrons and harmonic phonons from displaced atoms in a supercell, and a learned potential's thermal expansion", "program": "VASP 6.6.1, with our DFT code for the Born charges, the electronic permittivity and the expansion's effect on the gap; UPET 0.3.1 for the learned potentials; phonopy 4.13.0 to test the phonons; and our own scripts for the force constants, the longest polar waves, Fröhlich's estimate and the expansion", "known_error": "In our tests on tetrahedral group IV, III–V and II–VI semiconductors, 12 slopes near 300 K were typically 12% off measurement, mostly too gentle, and 15 zero-point shifts 40% off (most against the values in Miglio et al., arXiv:2011.12765), mostly too large in size, but other crystals may err far more: in LiH the method missed nearly all of the gap's measured fall from 0 to 300 K."}, "notes": ["Each shift, and each change of the cell, is from the static crystal, whose atoms are at rest. A band edge's shift is positive upward in energy. The edges' wave vectors are the ground state's, and a real or warm crystal may order its valleys otherwise. Excitons, spin–orbit coupling and the phonons' anharmonicity are left out.", "The thermal expansion is by the quasi-harmonic approximation to first order, in the learned potential PET-OMAD, on a structure that the potential relaxed and DFT didn't. Its strains are put on the cell that is given, and DFT gives their effect on the gap.", "Such potentials' expansions are typically 10 to 20% off measurement, and sometimes far more, and they often err on which axis expands more.", "The phonons were calculated in one supercell, of 54 atoms and with one wave vector for its electrons, and interpolated to a mesh of 14×14×8, with a correction for longer polar waves.", "A broadening of the levels by 20 meV leaves the polar phonons' part of the slope unsure by about 20%, and usually too steep.", "The interpolation has the atoms' dipoles but not their quadrupoles, which overstates the piezoelectric coupling to sound, and can steepen the gap's fall by a few hundredths of a meV/K.", "Fröhlich's binding, αħω, is what the field of the polar phonons alone would give a carrier at its band edge, and is only for comparison. Its mass is the square of the mean of √m over directions and over the edge's bands, a polar phonon's energy from the edge.", "A band edge's k is in the reciprocal vectors of the cell that is given.", "The gap at 300 K is the ground state's gap plus the shift, so it has that gap's error.", "The remaining notes are on the crystal's structure and ground state.", "The gap in r²SCAN is typically 20 to 30% too narrow, by our tests."], "caution": "Some of these results are doubtful; see the notes after them.", "values": {"slope_at_300_K_meV_per_K": -0.7, "zero_point_shift_meV": -708, "shift_at_300_K_meV": -817, "change_from_0_to_300_K_meV": -109, "band_gap_at_300_K_in_r²SCAN_eV": 3.52, "by_vibrations_at_a_fixed_lattice": {"slope_at_300_K_meV_per_K": -0.7, "zero_point_shift_meV": -682, "shift_at_300_K_meV": -793}, "by_thermal_expansion": {"slope_at_300_K_meV_per_K": 0.0, "zero_point_shift_meV": -27, "shift_at_300_K_meV": -24}, "valence_edge_at_a_fixed_lattice": {"at": "a point near k = (0.63, 0.04, 0.46)", "slope_at_300_K_meV_per_K": 0.48, "zero_point_shift_meV": 510, "shift_at_300_K_meV": 589}, "conduction_edge_at_a_fixed_lattice": {"at": "Γ", "slope_at_300_K_meV_per_K": -0.22, "zero_point_shift_meV": -171, "shift_at_300_K_meV": -205}, "frohlich_coupling": {"hole": 5.3, "electron": 1.1}, "frohlich_binding_meV": {"hole": 506, "electron": 109}, "frohlich_mass_m_e": {"hole": 8.6, "electron": 0.4}, "mean_electronic_permittivity": 3.1, "mean_static_permittivity": 5.9, "mean_polar_phonon_meV": 96, "mean_phonon_meV": 62, "rms_displacement_along_one_axis_pm": {"C": {"0 K": 5.0, "300 K": 6.5}, "O": {"0 K": 5.3, "300 K": 7.5}, "Al": {"0 K": 4.3, "300 K": 6.3}}, "volume_change_in_a_learned_potential_percent": {"0 K": 0.67, "300 K": 0.59}, "axes_change_at_300_K_in_a_learned_potential_percent": {"a": 0.38, "b": 0.14, "c": 0.07}}, "structure": {"cell": {"a": 5.737, "b": 8.538, "c": 9.095}, "sites": [["Al", "4a", 0, 0.0619, 0], ["Al", "4a", 0, 0.3986, 0.0804], ["Al", "8b", 0.2288, 0.3359, 0.7904], ["C", "4a", 0, 0.1952, 0.1747], ["O", "4a", 0, 0.1952, 0.8448], ["O", "4a", 0, 0.4419, 0.7008], ["O", "8b", 0.2449, 0.0652, 0.4661]], "relaxed_in": "r²SCAN", "starting_structure": "a measured one from the Crystallography Open Database"}, "ground_state": {"method": "r²SCAN", "program": "our DFT code", "energy_above_hull_meV_per_atom": 0, "band_gap_eV": 4.34, "magnetic_order": "none"}, "notes_on_the_results": {"notes": ["A second learned potential, PET-MAD, gives its own expansion, likewise of a structure that it relaxed, which moves the gap by −37 meV at 0 K and −42 meV at 300 K, with a slope of −0.044 meV/K.", "Halving that mesh moves the shifts at 0 and 300 K by 10 and 7 meV, and the slope by 0.02 meV/K.", "Another valley lies close to the valence edge, and may shift differently.", "The valence edge's shift was taken 0.07 Å⁻¹ from it, at the nearest point that the sums' meshes hold, which makes it less sure.", "In VASP's runs for the vibrations, the gap between the wave vectors of the ground state's edges is 4.35 eV before any shift."]}, "run_times": {"this_property": ["Our DFT code, r²SCAN single point, 8 runs (18 atoms): from 4 s (48 k-points) to 29 s (180 k-points) on 4 vCPUs, summing to 2.7 min.", "Our DFT code, r²SCAN DFPT permittivity and Born charges with their ground state (18 atoms, 48 k-points, 192-point k-mesh for the field's response in a reduced basis): 41 s on 16 vCPUs (AMD EPYC).", "The learned potential PET-OMAD, relaxation, and quasi-harmonic phonons in supercells (18-atom unit cell): 3.4 min on 4 vCPUs (AMD EPYC).", "Our DFT code, r²SCAN single point with band energies, 11 runs (18 atoms, 48 k-points): from 13 s (bands at 1 k-point) to 29 s (bands at 42 k-points) on 4 vCPUs, summing to 3.6 min.", "The learned potential PET-MAD, relaxation, and quasi-harmonic phonons in supercells (18-atom unit cell): 4.3 min on 4 vCPUs (AMD EPYC)."]}}